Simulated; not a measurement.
{"formula": "Sc2Pd2Al", "space_group": "Immm", "property": "Bader charges", "method": {"name": "r²SCAN, with Bader's analysis of the density", "program": "our DFT code", "known_error": "In our tests on over 100 crystals, our DFT code's and VASP's mean charges of an element differed by 0.01 e in the median, and by about 0.3 e at most, in perchlorates, where our DFT code's match a calculation with all the electrons."}, "notes": ["A Bader charge is not an oxidation state: in a salt it's usually smaller, and in an alloy it also counts how the atoms share the space.", "Our own script averages the atoms' charges, and gives any maximum of the density on a bond between two like atoms of a non-metal or metalloid to those atoms.", "Electrons between the atoms, as in an electride, count as an atom's unless the density has a maximum there."], "values": {"mean_charges_e": {"Sc": 1.58, "Pd": -2.03, "Al": 0.91}, "mean_basin_volumes_Å3": {"Sc": 11.7, "Pd": 27.0, "Al": 13.8}}, "structure": {"cell": {"a": 4.269, "b": 5.482, "c": 7.798}, "sites": [["Sc", "4i", 0, 0, 0.2993], ["Pd", "4g", 0, 0.261, 0], ["Al", "2b", 0, 0.5, 0.5]], "relaxed_in": "r²SCAN", "starting_structure": "a calculated one from the Alexandria database"}, "ground_state": {"method": "r²SCAN", "program": "our DFT code", "energy_above_hull_meV_per_atom": 47, "magnetic_order": "none"}, "run_times": {"this_property": ["Our DFT code, r²SCAN single point with Bader charges (5 atoms, 1,152 k-points): 17 s on 4 vCPUs (AMD EPYC)."]}}